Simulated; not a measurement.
{"formula": "LaYRh", "space_group": "P2_1/c", "property": "electric field gradients and quadrupole couplings", "method": {"name": "r²SCAN", "program": "dft", "known_error": "In our tests on 74 crystals, 83 quadrupole couplings of various elements lay typically 10% from the measured ones, and within 25% four times in five, though small ones can be far off."}, "notes": ["The gradients are for atoms at rest. Vzz is the tensor's principal value of largest size. A coupling is the size of eQVzz/h, for the isotope's tabulated quadrupole moment Q (Stone, IAEA, INDC(NDS)-0833, 2021)."], "caution": "Some of these results are doubtful; see the notes after them.", "structure": {"cell": {"a": 6.616, "b": 7.022, "c": 10.249, "beta": 130.03}, "sites": [["La", "4e", 0.1458, 0.079, 0.3849], ["Y", "4e", 0.375, 0.5756, 0.6151], ["Rh", "4e", 0.3553, 0.747, 0.3554]], "relaxed_in": "r²SCAN", "starting_structure": "a calculated one from the Alexandria database"}, "values": {"sites": {"La": {"Vzz_1e21_V_per_m2": 4.3, "asymmetry": 0.2, "Vzz_axis": "at 79° to its shortest bond (to Rh)", "isotope": "139La", "quadrupole_coupling_size_MHz": 21.4, "highest_NQR_line_MHz": 4.57}, "Y": {"Vzz_1e21_V_per_m2": 9.35, "asymmetry": 0.87}, "Rh": {"Vzz_1e21_V_per_m2": -6.38, "asymmetry": 0.45}}}, "ground_state": {"method": "r²SCAN", "program": "dft", "energy_above_hull_meV_per_atom": 63, "magnetic_order": "none"}, "notes_on_the_results": {"notes": ["At Y and Rh, a coarser mesh of k-points may change the gradient by up to a quarter, or by 0.04 × 10²¹ V/m² where it is small.", "Where the asymmetry is near 1, Vzz's sign and axis say little."]}, "run_times": {"this_property": ["r²SCAN single point with electric field gradients, 2 runs (12 atoms): 9 s (240 k-points) and 22 s (480 k-points) on 16 vCPUs (AMD EPYC)."]}}